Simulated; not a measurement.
{"material": "amorphous SiO₂/largely crystalline HfO₂ with an oxide layer of 75% Sr and 25% Sc", "family": "dipole layers between amorphous silica and largely crystalline hafnia", "design": {"dopant": "Sc", "codopant": "Sr", "share": 75}, "added_cations_1e14_per_cm2": {"Sc": 1.81, "Sr": 5.44}, "method": "Learned potentials made this structure. NEP89 quenched the two films, and PET-MAD relaxed them, and then, with every mass set to 25 u, melted the middle of the stack at 5000 K, held it at 3200 K for 4.5 ps, cooled it to 1400 K in 9 ps and then to 100 K, and relaxed it. r²SCAN at 500 eV (PAW, Γ point, dipole correction) then relaxed it for up to 12 steps, towards 0.12 eV/Å. Atoms tagged 0 stayed where the potentials put them, and those tagged 2 moved as one body. The undoped stacks' and crystalline oxides' values were calculated beforehand in the DFT code, with the same PAW files. A threshold shift is the vacuum step of a blank, which is the same stack with a layer of HfO₂, less this stack's.", "check_against_measurements": "This method missed its check: for six elements, differences between mean shifts were 0.32 V off, where 0.25 was allowed and predicting no change gives 0.44. That supports a large change's direction, and not its size. The other quantities are unchecked. Measured with Sc alone, in other stacks: −0.05 V for a whole film of its oxide, with fixed charge taken out (Adachi et al., ECS Transactions 11(4), 157, 2007). Measured with Sr alone, in other stacks: the most negative of five caps of unknown dose (Kirsch et al., Applied Physics Letters, 2008), whose shifts were 0.25 to 0.6 V in size (Sivasubramani et al., VLSI Symposium 2007).", "limits": "There is no silicon channel, gate metal or fixed charge, and the layer was put at the interface by hand. The potentials have no explicit long-range electrostatics. PET-MAD's energies favour large dipoles more than r²SCAN's do, so it probably exaggerates differences between layers. The slab's free faces can set its gap. The melt's height is fixed by an assumed volume for each oxide, which the added thickness mostly repeats.", "note": "This is one small glass. Its step scatters from glass to glass by 0.6 to 1.2 V, depending on the layer, so only the mean of many is a prediction. A state's shares are as the DFT code divides it among the atoms, and another division would give other shares.", "zero_of_the_shifts": "The blank only adds HfO₂ to HfO₂, which should shift nothing, yet its vacuum step lies 0.26 ± 0.05 V from that of the stack with no layer, for an unknown cause. So the zero of these shifts is unsure by about that much, and those from the blank were mostly more negative than the measured ones.", "threshold_shift_of_all_cells_V": {"mean": -0.955, "standard_error": 0.077, "cells": 127, "mean_from_the_stack_with_no_layer": -0.691}, "r2SCAN": {"vacuum_step_hafnia_less_silica_eV": 0.285, "slab_gap_eV": 3.381, "highest_filled_state_shares": {"Si": 0.0, "O": 0.94, "Hf": 0.06, "Sr": 0.0, "Sc": 0.0}, "lowest_empty_state_shares": {"Si": 0.0, "O": 0.43, "Hf": 0.57, "Sr": 0.0, "Sc": 0.0}, "threshold_shift_V": -1.445, "largest_force_left_eV_per_angstrom": 0.11, "dopants": {"Sc": {"effective_coordination_number": 5.36, "oxygen_bond_angstrom": 2.106, "share_of_its_oxygens_on_Si": 0.55, "share_of_its_oxygens_on_Hf": 0.55}, "Sr": {"effective_coordination_number": 5.79, "oxygen_bond_angstrom": 2.544, "share_of_its_oxygens_on_Si": 0.61, "share_of_its_oxygens_on_Hf": 0.56}}, "Si_O_Si_bridges": 40, "oxygens_on_one_Si": 16, "O_O_bonds": 0}, "structure_from_the_learned_potentials": {"cell_angstrom": [10.5, 10.5, 29.0], "elements": "Si Si O O Si O Si O Si Si O O O O O O Si O O Si O O Si O O O O O Si O O O O Si O O Si Si O O Si O Si Si O O Si Si O O O O O O Si O O O O O O O Si O O Si O Si Si O O Si O O O O O O Hf O Hf O O O Hf O O O O O O O Hf O O Hf O O O Hf O Hf Hf Hf Hf O Hf O Hf Hf O Hf O O O O O Hf O O Hf Hf O O Hf Hf O O O O O O O O O Hf Hf O O O Hf O Hf Hf O O Sr Sc Sr O O Sr Sr Sc O Sr O O O Sr O", "tags": "01010000111000011101111001001111111001100001110001010110001110011110111022211112211121111122122211112122122121122121211221212111121112221121111211111111111111111", "positions_angstrom": [[4.026, 0.804, 5.978], [8.931, 4.41, 10.264], [7.85, 9.579, 5.132], [8.347, 5.77, 9.573], [6.425, 9.243, 5.89], [7.815, 1.216, 8.346], [9.622, 6.257, 5.807], [5.628, 2.714, 8.625], [4.966, 9.506, 12.334], [3.032, 4.137, 11.593], [2.1, 5.446, 11.227], [0.784, 2.546, 5.287], [5.471, 4.987, 5.338], [0.204, 5.222, 5.107], [9.85, 6.064, 7.426], [6.686, 7.577, 9.57], [6.947, 2.11, 9.379], [2.241, 9.818, 9.306], [6.724, 6.075, 7.399], [6.906, 6.099, 8.986], [10.404, 4.422, 9.572], [3.77, 3.814, 10.168], [1.139, 1.87, 10.845], [9.876, 7.841, 5.46], [8.093, 5.905, 5.298], [3.705, 9.749, 11.333], [2.8, 4.302, 5.226], [1.184, 4.244, 7.3], [7.495, 8.468, 10.694], [6.502, 1.231, 10.657], [3.827, 7.046, 9.854], [1.781, 1.848, 9.313], [7.937, 3.282, 9.751], [4.759, 4.053, 8.937], [5.806, 5.106, 9.573], [3.598, 0.368, 7.511], [8.024, 10.09, 8.255], [2.343, 6.722, 10.18], [6.14, 9.14, 11.288], [4.524, 2.376, 5.822], [1.084, 0.961, 5.59], [5.212, 10.276, 5.506], [9.383, 9.387, 5.702], [0.7, 3.314, 14.897], [8.804, 4.648, 11.847], [2.319, 3.211, 15.123], [1.238, 4.073, 5.688], [2.177, 0.593, 8.3], [4.113, 4.438, 7.479], [4.766, 8.4, 13.426], [6.049, 7.687, 5.491], [1.517, 7.947, 10.938], [2.629, 0.649, 5.109], [8.258, 9.528, 9.731], [6.809, 1.109, 12.289], [6.734, 9.429, 7.492], [9.28, 9.691, 7.307], [1.032, 0.646, 7.178], [10.155, 2.345, 11.213], [2.189, 2.737, 11.802], [1.486, 6.38, 8.846], [10.432, 10.447, 5.009], [4.257, 4.004, 5.921], [7.183, 2.564, 12.809], [0.317, 4.138, 13.579], [2.063, 9.452, 11.348], [1.246, 0.362, 11.471], [0.467, 5.274, 8.32], [8.83, 3.704, 16.268], [7.993, 0.079, 12.688], [8.559, 2.142, 16.707], [6.55, 6.152, 5.805], [5.465, 9.867, 23.18], [7.931, 8.448, 21.837], [2.915, 9.991, 23.293], [3.533, 9.542, 15.525], [6.952, 6.437, 19.719], [0.159, 1.239, 21.272], [8.472, 8.879, 13.746], [10.438, 10.018, 23.336], [9.767, 1.444, 22.983], [8.278, 4.035, 14.786], [0.127, 8.332, 21.222], [1.897, 6.382, 14.053], [9.534, 4.782, 22.85], [1.993, 9.186, 13.045], [10.494, 3.88, 16.245], [1.102, 10.141, 15.618], [3.257, 7.17, 15.906], [0.013, 4.984, 21.119], [3.026, 6.648, 23.22], [7.955, 4.596, 21.666], [2.609, 10.193, 17.221], [0.53, 3.107, 23.129], [8.4, 6.474, 23.311], [6.686, 10.052, 21.61], [3.74, 8.826, 18.306], [1.737, 2.797, 19.553], [5.386, 4.959, 21.261], [1.73, 8.319, 14.798], [5.495, 1.392, 21.374], [5.578, 8.256, 18.958], [4.17, 8.33, 22.731], [1.86, 3.103, 21.604], [9.857, 0.575, 16.258], [2.683, 8.357, 21.317], [1.571, 10.054, 21.686], [7.069, 3.702, 19.251], [4.222, 1.144, 22.984], [0.227, 1.446, 19.175], [1.57, 6.84, 19.524], [9.592, 8.123, 22.888], [0.34, 6.534, 23.192], [4.386, 3.404, 18.626], [2.76, 4.895, 21.376], [9.57, 3.029, 19.283], [5.748, 1.834, 23.991], [5.482, 4.816, 19.322], [1.408, 10.104, 19.586], [8.617, 3.054, 23.692], [6.896, 6.422, 21.793], [8.78, 4.819, 19.387], [8.006, 0.964, 22.262], [5.11, 5.818, 15.021], [4.289, 5.031, 22.885], [5.171, 7.844, 15.33], [1.133, 1.435, 17.379], [5.384, 8.23, 21.074], [7.132, 7.647, 14.473], [3.446, 3.108, 23.054], [9.741, 10.198, 18.177], [8.581, 9.838, 15.49], [1.218, 8.157, 17.271], [5.518, 6.86, 23.167], [2.7, 1.239, 21.462], [1.653, 6.558, 21.622], [3.186, 5.223, 14.935], [6.556, 9.946, 19.556], [5.978, 4.387, 23.671], [3.775, 1.237, 17.31], [2.719, 6.787, 17.888], [10.169, 7.96, 14.308], [0.176, 8.382, 19.028], [6.807, 2.901, 22.752], [5.37, 0.499, 12.912], [4.538, 6.434, 18.627], [0.061, 6.302, 12.497], [9.255, 2.929, 12.976], [2.652, 0.978, 13.919], [2.636, 4.965, 17.002], [9.421, 6.876, 18.845], [8.491, 7.221, 16.579], [4.589, 9.037, 9.097], [2.677, 2.96, 17.726], [8.43, 7.854, 11.823], [6.528, 4.914, 13.292], [6.226, 8.131, 17.044], [3.891, 4.413, 12.933], [10.487, 1.854, 14.557], [6.047, 1.576, 18.471], [8.403, 4.859, 17.338]]}, "structure_after_r2SCAN": {"cell_angstrom": [10.5, 10.5, 29.0], "elements": "Si Si O O Si O Si O Si Si O O O O O O Si O O Si O O Si O O O O O Si O O O O Si O O Si Si O O Si O Si Si O O Si Si O O O O O O Si O O O O O O O Si O O Si O Si Si O O Si O O O O O O Hf O Hf O O O Hf O O O O O O O Hf O O Hf O O O Hf O Hf Hf Hf Hf O Hf O Hf Hf O Hf O O O O O Hf O O Hf Hf O O Hf Hf O O O O O O O O O Hf Hf O O O Hf O Hf Hf O O Sr Sc Sr O O Sr Sr Sc O Sr O O O Sr O", "tags": "01010000111000011101111001001111111001100001110001010110001110011110111022211112211121111122122211112122122121122121211221212111121112221121111211111111111111111", "positions_angstrom": [[4.026, 0.804, 5.978], [8.938, 4.426, 10.254], [7.85, 9.579, 5.132], [8.35, 5.781, 9.551], [6.425, 9.243, 5.89], [7.815, 1.216, 8.346], [9.622, 6.257, 5.807], [5.628, 2.714, 8.625], [4.956, 9.575, 12.292], [3.018, 4.174, 11.574], [2.076, 5.47, 11.202], [0.784, 2.546, 5.287], [5.471, 4.987, 5.338], [0.204, 5.222, 5.107], [9.85, 6.064, 7.426], [6.678, 7.585, 9.57], [6.954, 2.128, 9.37], [2.231, 9.814, 9.289], [6.724, 6.075, 7.399], [6.904, 6.108, 8.987], [10.408, 4.428, 9.563], [3.752, 3.839, 10.148], [1.127, 1.903, 10.821], [9.876, 7.841, 5.46], [8.093, 5.905, 5.298], [3.699, 9.836, 11.294], [2.8, 4.302, 5.226], [1.184, 4.244, 7.3], [7.479, 8.492, 10.685], [6.479, 1.282, 10.652], [3.823, 7.054, 9.835], [1.789, 1.862, 9.294], [7.954, 3.294, 9.728], [4.762, 4.057, 8.937], [5.809, 5.109, 9.573], [3.598, 0.368, 7.511], [8.024, 10.09, 8.255], [2.333, 6.749, 10.172], [6.125, 9.192, 11.244], [4.524, 2.376, 5.822], [1.084, 0.961, 5.59], [5.212, 10.276, 5.506], [9.383, 9.387, 5.702], [0.758, 3.464, 14.799], [8.799, 4.706, 11.823], [2.366, 3.355, 15.055], [1.238, 4.073, 5.688], [2.177, 0.593, 8.3], [4.113, 4.438, 7.479], [4.732, 8.451, 13.358], [6.049, 7.687, 5.491], [1.53, 7.98, 10.937], [2.629, 0.649, 5.109], [8.268, 9.534, 9.726], [6.8, 1.199, 12.275], [6.734, 9.429, 7.492], [9.28, 9.691, 7.307], [1.032, 0.646, 7.178], [10.152, 2.407, 11.188], [2.198, 2.756, 11.776], [1.474, 6.398, 8.837], [10.432, 10.447, 5.009], [4.257, 4.004, 5.921], [7.152, 2.658, 12.794], [0.379, 4.225, 13.447], [2.057, 9.503, 11.329], [1.193, 0.386, 11.406], [0.467, 5.274, 8.32], [8.908, 3.917, 16.185], [8.013, 0.194, 12.63], [8.656, 2.36, 16.642], [6.55, 6.152, 5.805], [5.46, 10.14, 23.063], [7.926, 8.72, 21.72], [2.91, 10.263, 23.176], [3.558, 9.688, 15.469], [6.96, 6.685, 19.598], [0.154, 1.496, 21.152], [8.503, 9.018, 13.699], [10.433, 10.291, 23.219], [9.762, 1.716, 22.866], [8.338, 4.198, 14.697], [0.12, 8.603, 21.1], [1.89, 6.508, 14.028], [9.528, 5.054, 22.733], [1.995, 9.288, 13.016], [10.565, 4.102, 16.118], [1.135, 10.334, 15.54], [3.285, 7.321, 15.825], [0.002, 5.258, 20.999], [3.021, 6.921, 23.104], [7.95, 4.868, 21.549], [2.624, 10.41, 17.172], [0.525, 3.38, 23.012], [8.394, 6.746, 23.194], [6.681, 10.325, 21.493], [3.744, 9.027, 18.218], [1.731, 3.046, 19.438], [5.391, 5.205, 21.144], [1.735, 8.453, 14.797], [5.489, 1.664, 21.257], [5.587, 8.486, 18.872], [4.165, 8.603, 22.614], [1.854, 3.376, 21.487], [9.891, 0.753, 16.178], [2.677, 8.63, 21.2], [1.566, 10.326, 21.57], [7.091, 3.951, 19.121], [4.216, 1.416, 22.867], [0.229, 1.702, 19.069], [1.591, 7.093, 19.419], [9.587, 8.395, 22.771], [0.334, 6.806, 23.075], [4.393, 3.607, 18.562], [2.755, 5.168, 21.259], [9.581, 3.278, 19.209], [5.742, 2.107, 23.875], [5.49, 5.035, 19.211], [1.448, 10.358, 19.452], [8.612, 3.326, 23.575], [6.891, 6.695, 21.676], [8.792, 5.07, 19.312], [8.0, 1.236, 22.145], [5.144, 5.967, 14.974], [4.284, 5.304, 22.768], [5.183, 8.005, 15.278], [1.157, 1.653, 17.279], [5.382, 8.482, 20.962], [7.137, 7.836, 14.421], [3.441, 3.38, 22.937], [9.76, 10.406, 18.085], [8.601, 10.033, 15.402], [1.233, 8.344, 17.145], [5.513, 7.132, 23.05], [2.695, 1.512, 21.345], [1.648, 6.83, 21.506], [3.214, 5.376, 14.878], [6.544, 10.196, 19.442], [5.973, 4.659, 23.554], [3.806, 1.438, 17.198], [2.741, 6.987, 17.8], [10.172, 8.089, 14.293], [0.201, 8.619, 18.928], [6.802, 3.173, 22.635], [5.38, 0.552, 12.898], [4.552, 6.656, 18.527], [0.052, 6.395, 12.494], [9.255, 3.016, 12.962], [2.706, 1.085, 13.889], [2.669, 5.147, 16.927], [9.449, 7.121, 18.77], [8.513, 7.45, 16.529], [4.584, 9.051, 9.097], [2.696, 3.162, 17.628], [8.407, 7.892, 11.821], [6.55, 5.053, 13.238], [6.25, 8.34, 16.962], [3.891, 4.491, 12.89], [10.514, 2.012, 14.492], [6.07, 1.816, 18.348], [8.483, 5.085, 17.235]]}, "run_times": ["melt and quench of 2 cells with the learned potential PET-MAD, 64 runs (161 atoms): 1,983 to 5,101 s each on 4 vCPUs (AMD EPYC, Intel Xeon).", "r²SCAN relaxation, 127 runs (161 atoms): 94 to 748 s each on 16 vCPUs (AMD EPYC, Intel Xeon).", "HSE06 single point, 4 runs (161 atoms): 388 to 964 s each on 16 vCPUs (AMD EPYC, Intel Xeon)."]}